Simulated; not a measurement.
{"formula": "Tl2HgVCl6", "space_group": "I4/m", "property": "refractive index and optical absorption", "method": {"name": "r²SCAN+U+rVV10 by independent particles, moved to HSE06's gap, without excitons, local fields, phonons or spin–orbit coupling", "program": "dft", "known_error": "We have no test on magnets, and in our tests on 54 other crystals with direct gaps over 1.2 eV, it missed the refractive index measured below the gap by 3% on average."}, "notes": ["In a magnet one shift for all transitions is crude, and those within an ion's own shell, which colour many such crystals, are missing. If p, d or f levels of Tl and Hg form a band edge, spin–orbit coupling mixes them, which can brighten a weak or forbidden transition, though not one that parity forbids, and can shrink the spread between polarisations.", "HSE06 can hold up moments and open a false gap in a compound that is really a metal, as many with one d electron or a mixed valence are.", "The onsets share the error of HSE06's gap. In our tests on 44 magnetic insulators of 3d metals, HSE06 missed the measured gap, mostly an edge of absorption, by 0.7 eV on average, and was usually too wide.", "The remaining notes are on the crystal's structure and ground state.", "In our tests on five chlorides and bromides, the gap in r²SCAN with a U was up to 1.5 eV too narrow.", "r²SCAN+U+rVV10 can choose the wrong magnetic order, or give one to a crystal that really has none."], "caution": "The crystal's structure or ground state is in some doubt; see the notes after the results.", "values": {"refractive_index_at_long_wavelengths": 2.08, "electronic_permittivity": 4.33, "refractive_index_at_589_nm": 2.31, "refractive_index_at_589_nm_by_polarisation": {"across c": 2.42, "along c": 2.09}, "birefringence_at_long_wavelengths": 0.083, "birefringence_at_589_nm": 0.331, "abbe_number": null, "onset_of_direct_absorption_at_1_per_μm_eV": 2.08, "onset_above_band_gap_eV": 0.27, "onset_of_direct_absorption_at_10_per_μm_eV": 2.41, "direct_absorption_at_589_nm_per_μm": 1.3, "efficiency_of_an_ideal_solar_cell_0.5_μm_thick_by_direct_absorption_percent": 13.4}, "structure": {"cell": {"a": 6.943, "c": 10.622}, "sites": [["Tl", "4d", 0, 0.5, 0.25], ["Hg", "2a", 0, 0, 0], ["V", "2b", 0, 0, 0.5], ["Cl", "4e", 0, 0, 0.2639], ["Cl", "8h", 0.1918, 0.3214, 0]], "relaxed_in": "r²SCAN+U+rVV10 (U = 1 eV on V)", "starting_structure": "a calculated one from the Alexandria database"}, "ground_state": {"method": "r²SCAN+U+rVV10", "program": "dft", "energy_above_hull_meV_per_atom": 59, "magnetic_order": "ferromagnetic"}, "notes_on_the_results": {"notes": ["Every transition is moved up by 0.80 eV, which makes the least direct gap 1.90 eV, as in HSE06. The band gap in HSE06 is 1.81 eV, and without phonons nothing is absorbed between the two.", "The transition across r²SCAN+U+rVV10's least direct gap, at Γ, is forbidden or nearly so: its Kane energy 2|p|²/m is under 0.01 eV. The first transition at that point whose mean Kane energy is 1 eV or more lies 2.44 eV higher.", "Some polarisation reaches 1 per μm at 2.04 eV, and at 2.49 eV all of them do, a spread of 0.45 eV. By axis, it is first reached at 2.04 eV across c and 2.49 eV along c.", "Up to 9 eV, the mean ε₂, smoothed by 0.1 eV, has peaks of 2.2 at 2.5 eV, 1.9 at 4.9 eV and 7.9 at 7.4 eV.", "Light of 589 nm lies above the direct gap, so the index there is the real part of a complex one, which we haven't tested and which can change fast with the wavelength. The mean index doesn't rise from 656 nm to 486, where it is 2.22 and 1.90, so it has no Abbe number.", "Sunlight (AM1.5G) offers 19.4 mA/cm² above the band gap of 1.81 eV, of which a film 500 nm thick on a mirror, with no reflection at its front, absorbs 9.8 by direct transitions. With only the radiative loss of a perfect absorber with that gap, a film's efficiency would be 13.4%.", "The remaining notes are on the crystal's structure and ground state.", "The crystal's relaxation moved far from the starting structure.", "The crystal's relaxation began in space group R3 with 10 atoms in the primitive cell, and didn't keep that symmetry, though it ended within 0.03 Å of some that it had lacked."]}, "run_times": {"this_property": ["HSE06 single point with band energies (10 atoms, 3×3×3 k-mesh, bands at 7 k-points, spin-polarised): 50 s on 16 vCPUs (Intel Xeon).", "r²SCAN+U+rVV10 single point with independent-particle optics (10 atoms, 180 k-points, 104 bands, k·p interpolation between the k-points, spin-polarised): 2.1 min on 16 vCPUs (Intel Xeon).", "r²SCAN+U+rVV10 single point with independent-particle optics (10 atoms, 180 k-points, 1 k-point for the optics, 21 empty bands, spin-polarised): 1.9 min on 16 vCPUs (Intel Xeon).", "Together these used 77 vCPU-minutes."]}}